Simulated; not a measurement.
{"formula": "MgH2Se2O8", "space_group": "P2_1/c", "property": "spin–orbit splittings at the band edges", "method": {"name": "r²SCAN with spin–orbit coupling", "program": "dft", "known_error": "In our tests on 11 semiconductors with no atom heavier than tellurium, r²SCAN's split-off energies were typically 5% under the measured ones (in Carrier and Wei, arXiv:cond-mat/0403409), while its gaps are usually too narrow, and its spin splittings have had only one test against measurement (Sakano et al., arXiv:1205.3005)."}, "notes": ["The bands, and so the gap, were made self-consistent with spin–orbit coupling, with no atom moved.", "The crystal has an inversion, which with time reversal keeps every level twofold, so no band's spins are split.", "The remaining notes are on the crystal's structure and ground state.", "The gap in r²SCAN is typically 20 to 30% too narrow, by our tests."], "values": {"r²SCAN_gap_without_the_coupling_eV": 4.41, "r²SCAN_gap_with_the_coupling_eV": 4.42, "valence_top_at": "Γ", "conduction_bottom_at": "Γ", "valence_spin_splitting_meV": 0, "valence_spin_splitting_coefficient_α_eV_Å": 0, "conduction_spin_splitting_meV": 0, "conduction_spin_splitting_coefficient_α_eV_Å": 0}, "structure": {"cell": {"a": 5.096, "b": 8.629, "c": 8.284, "beta": 118.62}, "sites": [["Mg", "2a", 0, 0, 0], ["H", "4e", 0.4318, 0.0111, 0.6408], ["Se", "4e", 0.3322, 0.6819, 0.2806], ["O", "4e", 0.0505, 0.6295, 0.3068], ["O", "4e", 0.3067, 0.6366, 0.7183], ["O", "4e", 0.3118, 0.5856, 0.0928], ["O", "4e", 0.3458, 0.1468, 0.0419]], "relaxed_in": "r²SCAN", "starting_structure": "a measured one from the Crystallography Open Database"}, "ground_state": {"method": "r²SCAN", "program": "dft", "energy_above_hull_meV_per_atom": 9, "magnetic_order": "none"}, "notes_on_the_results": {"notes": ["Without the coupling, neither edge is a threefold level that lies clear of the other bands, so no split-off energy is given."]}, "run_times": {"this_property": ["r²SCAN+SOC single point with band energies (26 atoms, 36 k-points, with a search for the band edges over many further k-points): 20 s on 16 vCPUs (AMD EPYC)."]}}